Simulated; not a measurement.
{"formula": "CaInSb", "space_group": "I4/mmm", "property": "electric field gradients and quadrupole couplings", "method": {"name": "r²SCAN+rVV10", "program": "dft", "known_error": "In our tests on 74 crystals, 83 quadrupole couplings of various elements lay typically 10% from the measured ones, and within 25% four times in five, though small ones can be far off."}, "notes": ["The gradients are for atoms at rest. Vzz is the tensor's principal value of largest size. A coupling is the size of eQVzz/h, for the isotope's tabulated quadrupole moment Q (Stone, IAEA, INDC(NDS)-0833, 2021).", "Spin–orbit coupling is left out, which can move the gradients at and beside In and Sb. In our tests it moved some heavy elements' by next to nothing, and Bi's in Bi₂Se₃ by over half."], "caution": "Some of these results are doubtful; see the notes after them.", "structure": {"cell": {"a": 4.537, "c": 16.533}, "sites": [["Ca", "4e", 0, 0, 0.1618], ["In", "4c", 0, 0.5, 0], ["Sb", "4e", 0, 0, 0.3539]], "relaxed_in": "r²SCAN+rVV10", "starting_structure": "a calculated one from the Alexandria database"}, "values": {"sites": {"Ca": {"Vzz_1e21_V_per_m2": 1.61, "asymmetry": 0.0, "isotope": "43Ca", "quadrupole_coupling_size_MHz": 1.59, "highest_NQR_line_MHz": 0.341}, "In": {"Vzz_1e21_V_per_m2": -4.78, "asymmetry": 0.44, "isotope": "115In", "quadrupole_coupling_size_MHz": 89.2, "highest_NQR_line_MHz": 14.6}, "Sb": {"Vzz_1e21_V_per_m2": 17.6, "asymmetry": 0.0, "Vzz_axis": "along c (towards a neighbouring Ca)", "isotope": "121Sb", "quadrupole_coupling_size_MHz": 231, "highest_NQR_line_MHz": 69.3}}}, "ground_state": {"method": "r²SCAN+rVV10", "program": "dft", "energy_above_hull_meV_per_atom": 112, "magnetic_order": "none"}, "notes_on_the_results": {"notes": ["By Löwdin's projections, Sb's p orbital along the axis of Vzz holds 1.16 electrons, and the two across it 1.33 each on average. These counts move charge from anions to cations, so they compare only between sites with like neighbours, and to about 0.03 electron. In our tests an imbalance of under 0.2 electron followed the gradient poorly.", "At Ca and In, a coarser mesh of k-points may change the gradient by up to a quarter, or by 0.04 × 10²¹ V/m² where it is small.", "The remaining notes are on the crystal's structure and ground state.", "The crystal lies 112 meV per atom above another structure of this formula, one from Alexandria in space group Cmcm."]}, "run_times": {"this_property": ["r²SCAN+rVV10 single point with electric field gradients (6 atoms, 2,352 k-points): 13 s on 16 vCPUs (Intel Xeon).", "r²SCAN+rVV10 single point with electric field gradients (6 atoms, 1,125 k-points): 34 s on 4 vCPUs (Intel Xeon).", "r²SCAN+rVV10 single point (6 atoms, 512 k-points): 27 s on 4 vCPUs (Intel Xeon).", "Together these used 7.5 vCPU-minutes."]}}